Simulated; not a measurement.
{"formula": "SrNb(BO3)2", "space_group": "P-1", "property": "magnetic ordering temperature, exchange couplings and magnons", "method": {"name": "r²SCAN fit to collinear orders' energies, with a classical Monte Carlo", "program": "The DFT code and UppASD 6.0.2", "known_error": "On insulators in our tests, it came within a quarter of the measured ordering temperature for 8 of 17, and was mostly too high."}, "notes": ["These values belong to the calculated collinear order, which may well not be the real one, and another order would have others.", "The couplings are from the energies of collinear orders, with the relaxed crystal held. 38 runs were made, in cells of up to 40 atoms. The k-meshes have 40 to 96 points.", "The model leaves out anisotropy, which can hold a collinear order against a small gain.", "The Curie–Weiss temperature is much rougher than an ordering temperature, and can have the wrong sign where couplings compete.", "A coupling's neighbours are the number of such pairs that an atom of its first site has, on average.", "With the same couplings, quantum spins S would have mean-field and Curie–Weiss temperatures (S + 1)/S times as large as these classical ones.", "The remaining notes are on the crystal's structure and ground state.", "r²SCAN can choose the wrong magnetic order, or give one to a crystal that really has none."], "caution": "Some of these results are doubtful; see the notes after them.", "values": {"curie_temperature_K": null, "mean_field_temperature_K": null, "curie_weiss_temperature_K": 9.4, "model_keeps_the_order": false, "magnon_bandwidth_meV": null, "mean_spins_with_what_they_induce_μB": {"Nb": 1.0}, "chief_couplings": [{"pair": "Nb–Nb", "distance_Å": 4.94, "neighbours": 2, "J_meV": 0.55}, {"pair": "Nb–Nb", "distance_Å": 4.98, "neighbours": 2, "J_meV": 0.03}, {"pair": "Nb–Nb", "distance_Å": 5.07, "neighbours": 2, "J_meV": 0.69}, {"pair": "Nb–Nb", "distance_Å": 6.17, "neighbours": 2, "J_meV": -0.03}, {"pair": "Nb–Nb", "distance_Å": 6.32, "neighbours": 2, "J_meV": 0.04}, {"pair": "Nb–Nb", "distance_Å": 7.92, "neighbours": 2, "J_meV": -0.05}]}, "structure": {"cell": {"a": 4.942, "b": 4.985, "c": 6.171, "alpha": 66.95, "beta": 89.84, "gamma": 61.45}, "sites": [["Sr", "1a", 0, 0, 0], ["Nb", "1f", 0.5, 0, 0.5], ["B", "2i", 0.2344, 0.52, 0.7147], ["O", "2i", 0.0612, 0.4288, 0.2798], ["O", "2i", 0.296, 0.7664, 0.711], ["O", "2i", 0.4812, 0.2206, 0.7287]], "relaxed_in": "r²SCAN", "starting_structure": "a calculated one from the Alexandria database"}, "ground_state": {"method": "r²SCAN", "program": "dft", "energy_above_hull_meV_per_atom": 71, "magnetic_order": "ferromagnetic", "kind_of_order_is_decided_in_this_method": false}, "notes_on_the_results": {"notes": ["They are fitted to E = −Σ J e·e over pairs of unit vectors, so a positive J favours parallel spins. There are 15 couplings, out to 9.4 Å, which take in those of longer bonds. Of the couplings, 9 are too small to tell from none, and taken as none. The fit misses the energies by 0.02 meV per spin, where those energies span 2.5 meV per spin. With only 7 of the couplings it misses by 0.04, so the others may be standing in for something else, and the results are rough.", "All of one atom's couplings add up to: Nb +2.44 meV.", "Cooled in UppASD, the model ends in another collinear order, 0.08 meV per spin below this order. That gain is 6.1% of the cooled state's energy. In that state the Nb–Nb pairs at 6.32 Å that are parallel in this order have a mean cosine of −1.00, and the Nb–Nb pairs at 7.92 Å that are parallel in this order have a mean cosine of −1.00.", "In a classical Monte Carlo (UppASD) the cooled state orders at 5.8 K, against 10 K in mean field. Since that state isn't the collinear order that was calculated, neither of its temperatures is given as a value.", "The remaining notes are on the crystal's structure and ground state.", "The magnetic order is undecided, since the lowest states are too close to rank with confidence.", "The gap depends on the order: in r²SCAN and on the same k-points, another state, with opposed spins and no net moment, has a gap that is 0.07 eV wider.", "Without a U, the gap in r²SCAN of a compound with moments on an open d shell can be several times too narrow."]}, "run_times": {"this_property": ["r²SCAN single point, 38 runs (spin-polarised): from 7 s (20 atoms, 72 k-points) to 41 s (40 atoms, 48 k-points) on 16 vCPUs, summing to 13 min.", "UppASD, classical Heisenberg Monte Carlo temperature scan with the model's ground state (1 spin and 6 couplings per cell, supercells of some thousands of spins): 33 s on 16 vCPUs (AMD EPYC).", "Together these used 3.6 vCPU-hours."]}}